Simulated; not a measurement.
{"formula": "Cd2Zn2TeSe3", "space_group": "C2", "property": "Bader charges", "method": {"name": "r²SCAN+rVV10, with Bader's analysis of the density", "program": "our DFT code", "known_error": "In our tests on over 100 crystals, our DFT code's and VASP's mean charges of an element differed by 0.01 e in the median, and by about 0.3 e at most, in perchlorates, where our DFT code's match a calculation with all the electrons."}, "notes": ["A Bader charge is not an oxidation state: in a salt it's usually smaller, and in an alloy it also counts how the atoms share the space.", "Our own script averages the atoms' charges, and gives any maximum of the density on a bond between two like atoms of a non-metal or metalloid to those atoms.", "The values leave out spin–orbit coupling.", "The remaining notes are on the crystal's structure and ground state.", "The gap in r²SCAN+rVV10 is typically 20 to 30% too narrow, by our tests.", "With spin–orbit coupling a gap in r²SCAN+rVV10 is usually too narrow, so it needn't be nearer the real one than the gap without."], "structure": {"cell": {"a": 13.194, "b": 6.001, "c": 6.009, "beta": 116.52}, "sites": [["Cd", "4c", 0.1294, 0, 0.869], ["Zn", "4c", 0.1299, 0.5229, 0.3917], ["Te", "2a", 0, 0.2897, 0], ["Se", "2b", 0, 0.7364, 0.5], ["Se", "4c", 0.2499, 0.2645, 0.7224]], "relaxed_in": "r²SCAN+rVV10", "starting_structure": "a calculated one from the Open Quantum Materials Database"}, "values": {"mean_charges_e": {"Cd": 0.75, "Zn": 0.78, "Te": -0.6, "Se": -0.82}, "mean_basin_volumes_Å3": {"Cd": 22.3, "Zn": 15.2, "Te": 40.0, "Se": 32.6}}, "ground_state": {"method": "r²SCAN+rVV10", "program": "our DFT code", "energy_above_hull_meV_per_atom": 25, "magnetic_order": "none"}, "run_times": {"this_property": ["Our DFT code, r²SCAN+rVV10 single point with Bader charges (8 atoms, 200 k-points): 29 s on 4 vCPUs (AMD EPYC)."]}}